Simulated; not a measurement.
{"formula": "LiNp4O12", "space_group": "P-1", "property": "magnetic ground state among collinear orders", "method": {"name": "r²SCAN+U (U = 1 eV on Np)", "program": "dft", "known_error": "Our tests don't give its error for the magnetic order of a compound of Np or Pu, and it can choose the wrong order, or give one to a crystal that really has none."}, "notes": ["The moments are spins alone, and a site's is that within a sphere whose radius is about 0.4 of its atom's shortest bond.", "A label such as Np4 counts that element's sites, in the structure's order.", "The values with spin–orbit coupling rest on a further run, with no atom moved and the spins started along c. All the others leave it out. A small change in an actinide's spin doesn't show that the coupling matters little.", "The moments on neptunium are the spins alone, without the orbital moment, which opposes the spin and is usually as large or larger. The real moments on neptunium, and their order, may be quite different, or they may vanish.", "With spin–orbit coupling a gap in r²SCAN+U is usually too narrow, so it needn't be nearer the real one than the gap without.", "With a U, an order of the f orbitals can distort a crystal far more than it really does."], "caution": "Some of these results are doubtful; see the notes after them.", "structure": {"cell": {"a": 6.897, "b": 6.905, "c": 6.918, "alpha": 108.44, "beta": 107.89, "gamma": 109.07}, "sites": [["Li", "1a", 0, 0, 0], ["Np", "1b", 0, 0, 0.5], ["Np", "1c", 0, 0.5, 0], ["Np", "1d", 0.5, 0, 0], ["Np", "1h", 0.5, 0.5, 0.5], ["O", "2i", 0.0073, 0.2843, 0.6941], ["O", "2i", 0.1689, 0.1631, 0.3721], ["O", "2i", 0.1945, 0.8206, 0.0025], ["O", "2i", 0.2687, 0.5055, 0.1782], ["O", "2i", 0.3371, 0.0931, 0.808], ["O", "2i", 0.4159, 0.6848, 0.6855]], "relaxed_in": "r²SCAN+U (U = 1 eV on Np)", "starting_structure": "a calculated one from the Alexandria database"}, "values": {"magnetic_order": "ferrimagnetic", "kind_of_order_is_decided_in_this_method": true, "net_moment_μB_per_formula_unit": 1.0, "magnetisation_T": 0.044, "site_moments_μB": {"Np4": 1.63, "Np2": 0.95, "Np1": -0.97, "Np3": -0.94, "O2": 0.04, "O6": -0.07, "O4": -0.05, "O5": 0.05}, "with_spin_orbit": {"sizes_of_spin_moments_μB": {"Np": {"from": 0.87, "to": 1.51}}, "net_spin_moment_μB_per_formula_unit": 0.91}, "without_it_on_the_same_k_points": {"sizes_of_spin_moments_μB": {"Np": {"from": 0.94, "to": 1.63}}, "net_spin_moment_μB_per_formula_unit": 1.0}, "list_of_orders_from_another_structure_or_filling": [{"order": "spins opposed in half of the Np–Np pairs at 3.99 Å and half at 4.01 Å", "energy_meV_per_magnetic_atom": -16.5}, {"order": "spins opposed in none of the Np–Np pairs at 3.99 Å and half at 4.01 Å", "energy_meV_per_magnetic_atom": -4.9}, {"order": "the ground state's order (spins opposed in all of the Np–Np pairs at 3.99 Å and half at 4.01 Å)", "energy_meV_per_magnetic_atom": -0.3}, {"order": "parallel spins", "energy_meV_per_magnetic_atom": 0}, {"order": "spins opposed in all of the Np–Np pairs at 3.99 Å and all at 4.01 Å", "energy_meV_per_magnetic_atom": 62}]}, "ground_state": {"method": "r²SCAN+U", "program": "dft", "energy_above_hull_meV_per_atom": 28}, "notes_on_the_results": {"notes": ["By their coarse meshes of k-points, the list's energies can be several meV off.", "The runs in the list of orders had another structure, spin state or filling of the orbitals than the ground state, so their energies don't measure the coupling of its spins.", "The crystal's relaxation began in space group Immm with 17 atoms in the primitive cell, and didn't keep that symmetry.", "Spins are opposed in all of the Np1–Np4 pairs at 4.00 Å and in all of the Np2–Np3 pairs at 4.00 Å. The pairs that O bridges at over 140° are Np–O–Np at 4.00 Å (141°) and 4.04 Å (152 to 153°), all opposed; and Np–O–Np at 4.07 Å (149 to 152°), all parallel.", "This is the lowest state found from 11 collinear starts. The list's distances and energies, per Np, are from rougher runs with fewer k-points, on the structure to which parallel spins first relaxed. With the two compared states relaxed and with the full k-points, this state lies 8.8 meV per Np below parallel spins. The order that is lowest in the list ends 1.4 meV per Np above this one. The list leaves out further states, from +3.3 up. In the list, the states at −4.9, −0.3, 0 and +62 are metals.", "Parallel spins gain 247 meV per Np by a distortion that changes the crystal's symmetry, to which an opposed order led, and the comparison allows for that. Much of that gain may come from another filling of the f orbitals, and not from the atoms' moves.", "The electrons with a U may settle in several states, and this is the lowest that a search found in this cell. The orbitals with a U have less symmetry than the starting structure, and the atoms were free to follow."]}}